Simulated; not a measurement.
{"formula": "SrV2O2F8", "space_group": "C2/m", "property": "relaxed structure and formation energy", "method": {"name": "r²SCAN+rVV10", "program": "dft", "known_error": "On layered crystals in our tests, it missed measured formation enthalpies by 0.08 eV per atom and volumes by 1.9% on average; but in 131 F-rich crystals, r²SCAN+rVV10, mostly without a U, made every volume smaller than the measured one, by 6% on average. Its competing phases and elements may have used any of our builds. Put on one zero, their energies agreed within 0.13 meV per atom in nine of ten, but about one magnetic run in fifty ended in another state."}, "notes": ["The hull is built from a list of measured and predicted phases of these elements, in the same method. Most of those were relaxed by a learned potential and then loosely by DFT, which in a few left the potential's cell as it was.", "In our tests the cohesive energies of 22 transition metals missed by 0.4 eV per atom on average, and a compound carries its elements' errors in proportion.", "A label such as F1 counts that element's sites, in the structure's order.", "Our list of phases has no other structure of this formula, so none was compared.", "In our tests on thirteen oxides of pentavalent V, the gap in r²SCAN was from 13% narrower than the measured one to 30% wider, and more often wider."], "caution": "Some of these results are doubtful; see the notes after them.", "values": {"formation_energy_eV_per_atom": -3.271, "energy_above_hull_meV_per_atom": 0, "cohesive_energy_eV_per_atom": 5.16, "band_gap_eV": 3.64, "gap_is_direct": true, "least_direct_gap_eV": 3.64, "density_g_per_cm3": 3.36, "volume_Å3_per_atom": 14.2, "magnetic_order": "none", "dimensions_of_bonding": 2, "is_polar": false, "nearest_neighbours_Å": {"V–O": 1.55, "V–F": 1.8, "Sr–F": 2.48}, "neighbours": {"Sr": "8 F (4 at 2.48, 2 at 2.49 and 2 at 2.61 Å) [SrF₈ cube]", "V": "1 O at 1.55 Å and 5 F (4 at 1.80 to 1.86 and 1 at 2.49 Å) [VOF₄ square pyramid]", "O": "1 V at 1.55 Å", "F1": "1 V at 1.80 Å and 1 Sr at 2.49 Å", "F2": "2 V at 1.86 and 2.49 Å and 1 Sr at 2.61 Å", "F3": "1 V at 1.81 Å and 1 Sr at 2.48 Å"}, "shortest_distances_of_other_pairs_Å": {"V–V": 3.46, "Sr–V": 3.82}, "lowest_mixture_of_other_formulas": [{"formula": "SrVOF5", "space_group": "Pbcm", "share_of_atoms": 0.615, "formation_energy_eV_per_atom": -3.472, "structure_is_by_analogy": true}, {"formula": "VOF3", "space_group": "P-1", "share_of_atoms": 0.385, "formation_energy_eV_per_atom": -2.891, "structure_is_from": "our own calculations"}], "energy_above_that_mixture_meV_per_atom": -22}, "structure": {"cell": {"a": 7.466, "b": 7.638, "c": 7.207, "beta": 116.1}, "sites": [["Sr", "2a", 0, 0, 0], ["V", "4i", 0.3461, 0, 0.7369], ["O", "4i", 0.3223, 0, 0.5116], ["F", "4i", 0.0954, 0, 0.7103], ["F", "4i", 0.3801, 0, 0.0963], ["F", "8j", 0.1433, 0.2683, 0.2048]], "relaxed_in": "r²SCAN+rVV10", "before_relaxation": {"source": "a guess, made by putting other elements into another crystal's structure, and relaxing or resizing it with learned potentials", "space_group": "C2/m", "cell": {"a": 7.493, "b": 7.566, "c": 7.8, "beta": 114.47}, "sites": [["Sr", "2a", 0, 0, 0], ["V", "4i", 0.3514, 0, 0.7572], ["O", "4i", 0.338, 0, 0.5501], ["F", "4i", 0.0992, 0, 0.7299], ["F", "4i", 0.3794, 0, 0.0876], ["F", "8j", 0.1456, 0.265, 0.1882]]}}, "notes_on_the_results": {"notes": ["A learned potential took the relaxation's first steps, and DFT finished it. Its relaxation looked for no distortion of lower symmetry, except any that an order of spins or orbitals brings. A separate calculation of its harmonic phonons, in the same method, gave an imaginary mode. That may mean that the crystal would distort at 0 K. These values are for the structure as given.", "Through its 8 F, Sr shares edges with 2 V, and corners with 6 V. Through its 1 O and 5 F, V shares edges with 1 Sr and 1 V, and corners with 3 Sr.", "The strongest bonds, judged by their lengths, form layers, and the shortest contact between those is F–F at 2.72 Å.", "The formation energy is relative to fcc Sr (ferromagnetic in r²SCAN+rVV10, unlike the real metal; the moments lower that metal by about 8 meV per Sr atom), bcc V, O₂ molecules and F₂ molecules.", "No moments survive from a start with parallel spins.", "The band gap is direct, at Γ."]}, "run_times": {"relaxation_and_ground_state": ["The learned potential PET-OMat, first guess at the structure, which DFT may not use (13 atoms): 8 s on 4 vCPUs (AMD EPYC).", "r²SCAN+rVV10 single point (13 atoms, 45 k-points, spin-polarised): 13 s on 4 vCPUs (AMD EPYC).", "r²SCAN+rVV10 relaxation, 3 runs (13 atoms): from 6 s (54 k-points, 2 steps) to 11 s (45 k-points, 10 steps) on 16 vCPUs (AMD EPYC), summing to 27 s.", "r²SCAN+rVV10 single point with band energies (13 atoms, 54 k-points, bands at 89 k-points): 7 s on 16 vCPUs (AMD EPYC).", "r²SCAN+rVV10 single point with band energies (13 atoms, 54 k-points, bands at 5 k-points): 12 s on 4 vCPUs (AMD EPYC).", "Together these used 11 vCPU-minutes."]}}